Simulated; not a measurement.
{"formula": "Fr2PdC2", "space_group": "P-3m1", "property": "refractive index and optical absorption", "method": {"name": "r²SCAN by independent particles, moved to HSE06's gap, without excitons, local fields, phonons or spin–orbit coupling", "program": "dft", "known_error": "In our tests on 54 crystals with direct gaps over 1.2 eV, it missed the refractive index measured below the gap by 3% on average, while Abbe numbers were about a quarter too high, and absorption near the edge was often only half the measured."}, "notes": ["The onsets share the error of HSE06's gap. In our tests on nine compounds of Pd, Pt or Ir without moments, none an oxide, fluoride or chloride, HSE06 missed the measured gap by 0.3 eV on average, either way.", "The remaining notes are on the crystal's structure and ground state.", "Nearly all the compounds of Fr from which the hull is built are copies of like elements' compounds, so a missing competing phase is likelier than usual.", "In an intermetallic compound, boride, carbide or silicide of a transition metal, the gap in r²SCAN can be too wide as well as too narrow."], "caution": "Some of these results are doubtful; see the notes after them.", "structure": {"cell": {"a": 5.806, "c": 5.283}, "sites": [["Fr", "2d", "1/3", "2/3", 0.2685], ["Pd", "1a", 0, 0, 0], ["C", "2c", 0, 0, 0.3805]], "relaxed_in": "r²SCAN", "starting_structure": "a guess, made by putting other elements into another crystal's structure, with its cell estimated from like compounds, by learned potentials and a fit to DFT's volumes"}, "values": {"refractive_index_at_long_wavelengths": 2.24, "electronic_permittivity": 5.03, "refractive_index_at_589_nm": 2.58, "refractive_index_at_589_nm_by_polarisation": {"across c": 2.23, "along c": 3.15}, "birefringence_at_long_wavelengths": 0.483, "birefringence_at_589_nm": 0.921, "abbe_number": null, "onset_of_direct_absorption_at_1_per_μm_eV": 2.53, "onset_above_band_gap_eV": 0.0, "onset_of_direct_absorption_at_10_per_μm_eV": 2.59, "direct_absorption_at_589_nm_per_μm": 0, "efficiency_of_an_ideal_solar_cell_0.5_μm_thick_by_direct_absorption_percent": 11.9}, "ground_state": {"method": "r²SCAN", "program": "dft", "energy_above_hull_meV_per_atom": 45, "magnetic_order": "none"}, "notes_on_the_results": {"notes": ["Every transition is moved up by 0.61 eV, which makes the least direct gap 2.53 eV, as in HSE06. That is also its band gap.", "The transition across r²SCAN's least direct gap, at L, is allowed: its Kane energy 2|p|²/m is 2.22 eV, as a mean over polarisations (0.00 across c and 6.7 along c).", "The polarisations' onsets lie close together: their spread, from where one reaches 1 per μm to where all do, is 0.07 eV.", "Up to 10 eV, the mean ε₂, smoothed by 0.1 eV, has peaks of 6.5 at 2.8 eV, 6.3 at 3.5 eV, 2.8 at 8.3 eV and 2.4 at 9.8 eV.", "The mean index rises by 0.8470 from 656 to 486 nm, for an Abbe number of 1.9, which doesn't count, since the crystal absorbs at or near those wavelengths.", "Sunlight (AM1.5G) offers 5.8 mA/cm² above the band gap of 2.53 eV, of which a film 500 nm thick on a mirror, with no reflection at its front, absorbs 5.8. With only the radiative loss of a perfect absorber with that gap, a film's efficiency would be 11.9%.", "Spin–orbit coupling, which is left out, narrows the least direct gap by 0.08 eV, and may move the onsets by as much."]}, "run_times": {"this_property": ["HSE06 single point with band energies (5 atoms, 80 k-points, bands at 4 k-points): 20 s on 16 vCPUs (Intel Xeon).", "r²SCAN single point with independent-particle optics, 2 runs (5 atoms, 150 k-points): 11 s (1 k-point for the optics, 16 empty bands) and 4.0 min (33 empty bands, k·p interpolation between the k-points) on 4 vCPUs (Intel Xeon).", "Together these used 22 vCPU-minutes."]}}